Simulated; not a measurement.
{"formula": "Rb2Au3Tl", "space_group": "Pmma", "property": "orbital make-up of the electronic states", "method": {"name": "r²SCAN, with Löwdin's projections of the states", "program": "our DFT code", "known_error": "In our tests on 61 crystals, our DFT code and VASP agreed within 0.05 eV on a centre and 1 point on a share nine times in ten, but another choice of orbitals often changes a share by 10 to 60% of itself, and typically moves a centre by 0.1 eV, or by 0.3 for an early metal's d and 0.7 for a metal's p."}, "notes": ["Our DFT code projects the states on free atoms' orbitals, made orthogonal by Löwdin's method, and our own script averages over energy, so counts and shares are approximate.", "A shell's centre is the mean energy of the middle 80% of its filled states, over all its element's atoms, and its marks are the means around their 10% and 90% points. Its count includes its share of the bonds, so a formally empty shell has one too.", "Energies are from the Fermi level, and states are counted down to −12 eV, or −17 for Rb 4p, Tl 6s and Tl 6p. A shell may have gaps between its marks, so its centre is a mean and needn't be a level. Weight in a distant band can pull a mark far out, and the centre too.", "Densities of states are of both spins, and are converged to about 5%, except beside narrow peaks and in dips. Those at the Fermi level are averaged over about 0.1 eV, so beside a steep edge they take in its tail.", "The empty d shell of Rb isn't projected on, though those of Ca, Sr and Ba are. So the other atoms' figures take in part of that weight, and can read up to about a fifth higher than they would beside one of those three.", "These states are calculated without spin–orbit coupling, which would split Au 5d, Rb 4p and Tl 6p."], "caution": "Some of these results are doubtful; see the notes after them.", "structure": {"cell": {"a": 5.719, "b": 6.833, "c": 9.123}, "sites": [["Rb", "2e", 0.25, 0, 0.3709], ["Rb", "2f", 0.25, 0.5, 0.1317], ["Au", "2a", 0, 0, 0], ["Au", "4k", 0.25, 0.2087, 0.7849], ["Tl", "2f", 0.25, 0.5, 0.5736]], "relaxed_in": "r²SCAN", "starting_structure": "a measured one from the Crystallography Open Database"}, "values": {"filled_shells": {"Rb 4p": {"electrons_per_atom": 6.0, "centre_eV": -12.58, "lower_mark_eV": -12.9, "upper_mark_eV": -12.3}, "Au 5d": {"electrons_per_atom": 9.8, "centre_eV": -4.14, "lower_mark_eV": -5.5, "upper_mark_eV": -3.0}, "Tl 6s": {"electrons_per_atom": 1.5, "centre_eV": -6.51, "lower_mark_eV": -8.1, "upper_mark_eV": -2.9}, "Tl 6p": {"electrons_per_atom": 2.2, "centre_eV": -2.13, "lower_mark_eV": -6.6, "upper_mark_eV": -0.6}}, "states_at_the_fermi_level_per_eV_per_atom": 0.092, "mean_states_per_eV_per_atom_in_ranges_from_the_fermi_level": {"−1.5 to 0 eV": 0.27, "−0.3 to 0 eV": 0.1, "0 to 0.3 eV": 0.11, "0 to 1.5 eV": 0.35}, "shares_at_the_fermi_level_percent": {"Tl 6p": 41, "Tl 6s": 10, "Au 5d": 8, "the rest": 41}, "states_at_the_fermi_level_per_eV_per_atom_of_its_element": {"Au 5d": 0.015, "Tl 6s": 0.055, "Tl 6p": 0.22}}, "ground_state": {"method": "r²SCAN", "program": "our DFT code", "energy_above_hull_meV_per_atom": 0, "magnetic_order": "none"}, "notes_on_the_results": {"notes": ["Within 1.5 eV of the Fermi level the density of states, per eV and atom and averaged over about 0.1 eV, is highest (0.54) at +0.85 eV. Within 1.5 eV of the Fermi level it is lowest (0.078) at −0.05 eV.", "The rest of the states lies in shells that aren't named, such as most elements' outer s, or in no orbital, as between the atoms. At the Fermi level it is so large that the named shells are a poor description. Most metals' empty p shells aren't projected on, so their neighbours' counts and shares take in part of that weight."]}, "run_times": {"this_property": ["Our DFT code, r²SCAN single point with density of states (12 atoms, 120 k-points, 960-point k-mesh for the density of states): 44 s on 16 vCPUs (AMD EPYC)."]}}